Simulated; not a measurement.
{"formula": "V6Cr5Ru", "space_group": "Immm", "property": "Bader charges", "method": {"name": "r²SCAN, with Bader's analysis of the density", "program": "our DFT code", "known_error": "In our tests on over 100 crystals, our DFT code's and VASP's mean charges of an element differed by 0.01 e in the median, and by about 0.3 e at most, in perchlorates, where our DFT code's match a calculation with all the electrons."}, "notes": ["Sites are numbered by element in the order of the structure's list, and are given only where an element's atoms differ by 0.05 e or more.", "A Bader charge is not an oxidation state: in a salt it's usually smaller, and in an alloy it also counts how the atoms share the space.", "Our own script averages the atoms' charges, and gives any maximum of the density on a bond between two like atoms of a non-metal or metalloid to those atoms.", "Electrons between the atoms, as in an electride, count as an atom's unless the density has a maximum there.", "The remaining notes are on the crystal's structure and ground state.", "r²SCAN puts the magnetic metals Cr, Fe and Co too low in energy beside many of their compounds, so one that has been made can seem unstable, most of all where that element is among its competing phases.", "r²SCAN can give a metal moments that are too large, or that the real one lacks, and can choose the wrong order."], "values": {"mean_charges_e": {"V": 0.58, "Cr": -0.35, "Ru": -1.69}, "charges_of_unlike_sites_e": {"V1": 0.62, "V2": 0.55, "Cr1": -0.3, "Cr2": -0.42, "Cr3": -0.31}, "mean_basin_volumes_Å3": {"V": 11.1, "Cr": 13.6, "Ru": 19.5}}, "structure": {"cell": {"a": 4.176, "b": 5.904, "c": 12.484}, "sites": [["V", "4g", 0, 0.2463, 0], ["V", "8l", 0, 0.2515, 0.3321], ["Cr", "2b", 0, 0.5, 0.5], ["Cr", "4i", 0, 0, 0.1662], ["Cr", "4j", 0.5, 0, 0.3324], ["Ru", "2c", 0.5, 0.5, 0]], "relaxed_in": "r²SCAN", "starting_structure": "a calculated one from the Alexandria database"}, "ground_state": {"method": "r²SCAN", "program": "our DFT code", "energy_above_hull_meV_per_atom": 32, "magnetic_order": "ferrimagnetic"}, "run_times": {"this_property": ["Our DFT code, r²SCAN single point with Bader charges (12 atoms, 560 k-points, spin-polarised): 36 s on 16 vCPUs (AMD EPYC)."]}}